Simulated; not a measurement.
{"material": "amorphous SiO₂/largely crystalline HfO₂ with an oxide layer of Y", "family": "dipole layers between amorphous silica and largely crystalline hafnia", "design": {"dopant": "Y", "codopant": null, "share": 50}, "added_cations_1e14_per_cm2": {"Y": 7.26}, "method": "Learned potentials made this structure. NEP89 quenched the two films, and PET-MAD relaxed them, and then, with every mass set to 25 u, melted the middle of the stack at 5000 K, held it at 3200 K for 4.5 ps, cooled it to 1400 K in 9 ps and then to 100 K, and relaxed it. r²SCAN at 500 eV (PAW, Γ point, dipole correction) then relaxed it for up to 12 steps, towards 0.12 eV/Å. Atoms tagged 0 stayed where the potentials put them, and those tagged 2 moved as one body. The undoped stacks' and crystalline oxides' values were calculated beforehand in the DFT code, with the same PAW files. A threshold shift is the vacuum step of a blank, which is the same stack with a layer of HfO₂, less this stack's.", "check_against_measurements": "This method missed its check: for six elements, differences between mean shifts were 0.32 V off, where 0.25 was allowed and predicting no change gives 0.44. That supports a large change's direction, and not its size. The other quantities are unchecked. Measured with Y alone, in other stacks: −0.14 V for 0.1 nm of its oxide, and −0.22 V for 0.7 nm (Zheng et al., IEEE Transactions on Electron Devices, 2022).", "limits": "There is no silicon channel, gate metal or fixed charge, and the layer was put at the interface by hand. The potentials have no explicit long-range electrostatics. PET-MAD's energies favour large dipoles more than r²SCAN's do, so it probably exaggerates differences between layers. The slab's free faces can set its gap. The melt's height is fixed by an assumed volume for each oxide, which the added thickness mostly repeats.", "note": "This is one small glass. Its step scatters from glass to glass by 0.6 to 1.2 V, depending on the layer, so only the mean of many is a prediction. A state's shares are as the DFT code divides it among the atoms, and another division would give other shares.", "zero_of_the_shifts": "The blank only adds HfO₂ to HfO₂, which should shift nothing, yet its vacuum step lies 0.26 ± 0.05 V from that of the stack with no layer, for an unknown cause. So the zero of these shifts is unsure by about that much, and those from the blank were mostly more negative than the measured ones.", "threshold_shift_of_all_cells_V": {"mean": -0.468, "standard_error": 0.07, "cells": 128, "mean_from_the_stack_with_no_layer": -0.203}, "r2SCAN": {"vacuum_step_hafnia_less_silica_eV": -0.945, "slab_gap_eV": 4.437, "highest_filled_state_shares": {"O": 0.94, "Si": 0.0, "Hf": 0.03, "Y": 0.03}, "lowest_empty_state_shares": {"O": 0.39, "Si": 0.0, "Hf": 0.61, "Y": 0.0}, "threshold_shift_V": -0.11, "largest_force_left_eV_per_angstrom": 0.102, "dopants": {"Y": {"effective_coordination_number": 5.4, "oxygen_bond_angstrom": 2.243, "share_of_its_oxygens_on_Si": 0.12, "share_of_its_oxygens_on_Hf": 0.8}}, "Si_O_Si_bridges": 46, "oxygens_on_one_Si": 4, "O_O_bonds": 0}, "structure_from_the_learned_potentials": {"cell_angstrom": [10.5, 10.5, 29.0], "elements": "O Si O O O Si Si Si Si O O Si O O Si O O Si O O O Si O O O O O Si Si Si O O O O O Si O Si O Si O O O Si Si O O O Si Si O O Si O Si O O O O O O Si O O Si O O O O O O Si Hf O O Hf O Hf O Hf O O Hf O Hf O O O O O Hf Hf Hf O O Hf O O O Hf O Hf O Hf O O O O Hf Hf Hf Hf O Hf O O O Hf O O O O O Hf O Hf O O O O Hf O O O O Hf O O O O O Hf O O O O O O O Y Y Y Y O Y O O O Y Y O O O Y", "tags": "00010110100001111010110111100011010001011100000110011110100001100101011122221121112222111111222122112222111122111222211221212211111221112122221111111111111111111111", "positions_angstrom": [[9.705, 2.914, 5.131], [5.353, 4.503, 6.542], [2.316, 9.972, 5.656], [6.392, 4.056, 10.652], [0.91, 6.389, 7.472], [9.216, 6.149, 11.977], [5.126, 1.181, 11.384], [0.956, 6.766, 5.872], [1.524, 7.221, 11.483], [6.154, 0.969, 7.737], [7.594, 1.298, 5.569], [10.492, 2.656, 8.281], [0.578, 3.699, 7.186], [7.686, 8.853, 9.761], [5.251, 3.958, 11.805], [1.509, 7.296, 9.858], [2.369, 10.175, 9.98], [9.18, 1.547, 5.908], [5.277, 9.706, 9.564], [6.654, 5.392, 6.162], [1.389, 3.379, 11.418], [2.543, 10.05, 11.588], [1.204, 1.643, 8.659], [1.378, 0.401, 12.31], [9.776, 5.182, 16.079], [5.287, 2.432, 12.397], [9.643, 4.589, 11.912], [7.882, 5.614, 7.168], [3.874, 9.891, 6.192], [2.011, 6.292, 8.657], [0.053, 7.099, 12.159], [6.254, 6.436, 9.619], [5.508, 2.968, 6.025], [2.319, 5.85, 11.853], [10.183, 0.298, 5.558], [0.75, 9.684, 6.121], [4.953, 0.424, 5.49], [7.664, 7.272, 9.436], [9.308, 1.839, 7.506], [2.399, 4.519, 10.916], [10.338, 10.446, 10.234], [3.892, 4.02, 10.97], [0.666, 5.363, 5.049], [6.073, 1.426, 6.172], [3.725, 6.947, 6.355], [9.153, 5.271, 6.323], [5.13, 4.514, 8.163], [2.099, 4.848, 9.356], [10.273, 3.298, 11.217], [10.303, 4.247, 5.865], [4.221, 5.457, 5.897], [9.933, 3.314, 9.636], [1.038, 0.073, 9.107], [6.579, 0.459, 11.306], [6.313, 4.844, 9.241], [3.804, 10.355, 7.756], [9.765, 1.937, 11.906], [2.442, 7.147, 5.419], [4.506, 8.368, 6.118], [0.769, 9.697, 7.754], [0.193, 8.203, 5.655], [6.459, 9.457, 10.634], [6.101, 8.44, 11.782], [7.91, 7.113, 7.818], [4.909, 0.551, 8.706], [2.382, 8.491, 12.038], [7.689, 4.542, 8.389], [4.61, 1.63, 9.888], [3.37, 6.848, 7.951], [3.985, 0.192, 12.109], [8.662, 6.562, 10.502], [10.303, 0.404, 11.822], [0.94, 6.58, 23.512], [0.932, 2.578, 21.944], [0.94, 5.103, 22.128], [4.438, 1.326, 23.525], [9.73, 1.197, 19.678], [8.566, 9.843, 14.608], [2.69, 5.43, 23.944], [0.842, 2.502, 19.753], [1.026, 6.38, 18.049], [7.689, 1.074, 18.237], [6.188, 3.99, 22.418], [6.19, 0.178, 23.951], [0.937, 1.323, 23.524], [7.936, 10.357, 22.13], [4.897, 2.235, 15.445], [4.345, 6.082, 18.198], [2.634, 8.908, 20.171], [0.821, 3.823, 18.243], [8.06, 5.763, 15.402], [4.693, 2.484, 19.867], [7.939, 6.579, 23.515], [4.435, 7.827, 21.937], [0.938, 10.358, 22.123], [9.729, 5.125, 18.052], [2.687, 2.62, 23.899], [7.934, 2.58, 21.939], [4.964, 8.535, 14.707], [9.441, 10.195, 18.304], [6.191, 7.869, 23.892], [7.938, 1.328, 23.523], [4.439, 10.354, 22.136], [2.688, 3.988, 22.423], [9.69, 3.698, 20.332], [5.904, 10.404, 16.699], [9.316, 0.069, 16.288], [3.035, 4.324, 16.477], [6.188, 9.241, 22.42], [9.688, 9.244, 22.409], [6.022, 10.349, 18.782], [2.538, 5.128, 18.331], [6.276, 1.266, 20.242], [4.439, 6.574, 23.52], [2.682, 7.872, 23.89], [9.681, 2.624, 23.901], [7.934, 7.829, 21.93], [0.854, 7.647, 19.742], [0.593, 9.004, 18.196], [9.69, 5.434, 23.942], [4.438, 5.103, 22.129], [1.608, 1.246, 18.416], [9.689, 7.875, 23.88], [4.362, 7.448, 19.829], [4.435, 2.576, 21.939], [2.687, 9.24, 22.415], [2.585, 6.379, 20.037], [8.176, 3.707, 18.222], [7.112, 0.578, 14.443], [6.158, 9.014, 20.347], [7.905, 7.669, 19.849], [9.69, 0.18, 23.94], [6.189, 5.428, 23.943], [9.602, 8.988, 20.267], [4.631, 8.709, 18.259], [8.032, 2.433, 19.808], [2.684, 0.178, 23.943], [9.537, 6.47, 19.648], [7.938, 5.107, 22.127], [0.941, 7.829, 21.926], [6.185, 2.62, 23.894], [9.687, 3.992, 22.424], [6.271, 3.792, 20.285], [2.785, 3.509, 20.011], [7.828, 6.336, 17.434], [8.183, 6.223, 13.233], [3.004, 0.232, 16.039], [7.118, 3.989, 15.546], [7.746, 8.979, 18.286], [4.864, 4.361, 15.161], [5.994, 7.183, 13.403], [4.699, 0.135, 14.704], [7.057, 1.879, 16.237], [5.928, 6.201, 15.492], [3.22, 2.173, 16.972], [5.017, 3.216, 18.012], [5.257, 5.013, 13.008], [6.257, 6.528, 19.901], [6.294, 4.98, 18.355], [6.05, 8.112, 16.57], [9.473, 9.979, 12.825], [4.182, 0.851, 18.778], [7.798, 8.065, 15.036], [2.622, 9.842, 18.024]]}, "structure_after_r2SCAN": {"cell_angstrom": [10.5, 10.5, 29.0], "elements": "O Si O O O Si Si Si Si O O Si O O Si O O Si O O O Si O O O O O Si Si Si O O O O O Si O Si O Si O O O Si Si O O O Si Si O O Si O Si O O O O O O Si O O Si O O O O O O Si Hf O O Hf O Hf O Hf O O Hf O Hf O O O O O Hf Hf Hf O O Hf O O O Hf O Hf O Hf O O O O Hf Hf Hf Hf O Hf O O O Hf O O O O O Hf O Hf O O O O Hf O O O O Hf O O O O O Hf O O O O O O O Y Y Y Y O Y O O O Y Y O O O Y", "tags": "00010110100001111010110111100011010001011100000110011110100001100101011122221121112222111111222122112222111122111222211221212211111221112122221111111111111111111111", "positions_angstrom": [[9.705, 2.914, 5.131], [5.353, 4.503, 6.542], [2.316, 9.972, 5.656], [6.414, 4.024, 10.634], [0.91, 6.389, 7.472], [9.26, 6.133, 11.938], [5.139, 1.16, 11.371], [0.956, 6.766, 5.872], [1.543, 7.21, 11.471], [6.154, 0.969, 7.737], [7.594, 1.298, 5.569], [10.492, 2.656, 8.281], [0.578, 3.699, 7.186], [7.708, 8.833, 9.78], [5.281, 3.94, 11.793], [1.509, 7.293, 9.848], [2.387, 10.162, 9.957], [9.18, 1.547, 5.908], [5.302, 9.696, 9.526], [6.654, 5.392, 6.162], [1.427, 3.343, 11.376], [2.562, 10.035, 11.563], [1.204, 1.643, 8.659], [1.403, 0.403, 12.271], [9.921, 5.195, 15.993], [5.294, 2.414, 12.377], [9.701, 4.577, 11.912], [7.882, 5.614, 7.168], [3.874, 9.891, 6.192], [2.011, 6.292, 8.657], [0.074, 7.098, 12.144], [6.274, 6.422, 9.627], [5.508, 2.968, 6.025], [2.318, 5.829, 11.831], [10.183, 0.298, 5.558], [0.75, 9.684, 6.121], [4.953, 0.424, 5.49], [7.686, 7.258, 9.439], [9.308, 1.839, 7.506], [2.424, 4.505, 10.893], [10.348, 10.435, 10.204], [3.922, 4.027, 10.96], [0.666, 5.363, 5.049], [6.073, 1.426, 6.172], [3.725, 6.947, 6.355], [9.153, 5.271, 6.323], [5.13, 4.514, 8.163], [2.118, 4.842, 9.335], [10.308, 3.285, 11.203], [10.303, 4.247, 5.865], [4.221, 5.457, 5.897], [9.939, 3.33, 9.626], [1.053, 0.071, 9.098], [6.586, 0.436, 11.284], [6.319, 4.833, 9.241], [3.804, 10.355, 7.756], [9.788, 1.925, 11.884], [2.442, 7.147, 5.419], [4.506, 8.368, 6.118], [0.769, 9.697, 7.754], [0.193, 8.203, 5.655], [6.459, 9.433, 10.62], [6.062, 8.407, 11.741], [7.91, 7.113, 7.818], [4.909, 0.551, 8.706], [2.398, 8.482, 12.019], [7.689, 4.542, 8.389], [4.608, 1.621, 9.885], [3.37, 6.848, 7.951], [4.003, 0.17, 12.08], [8.71, 6.52, 10.458], [10.331, 0.395, 11.786], [1.102, 6.592, 23.42], [1.094, 2.59, 21.852], [1.102, 5.115, 22.036], [4.6, 1.338, 23.432], [9.89, 1.219, 19.584], [8.676, 9.818, 14.568], [2.852, 5.441, 23.852], [0.995, 2.519, 19.672], [1.184, 6.391, 17.966], [7.847, 1.08, 18.162], [6.349, 4.001, 22.326], [6.352, 0.19, 23.859], [1.098, 1.335, 23.432], [8.098, 10.368, 22.038], [5.044, 2.224, 15.392], [4.496, 6.109, 18.121], [2.792, 8.919, 20.084], [0.971, 3.835, 18.158], [8.194, 5.76, 15.344], [4.854, 2.5, 19.778], [8.1, 6.591, 23.423], [4.597, 7.839, 21.845], [1.1, 10.37, 22.031], [9.884, 5.141, 17.969], [2.849, 2.632, 23.806], [8.095, 2.591, 21.846], [5.089, 8.522, 14.688], [9.596, 10.203, 18.236], [6.352, 7.881, 23.8], [8.099, 1.34, 23.43], [4.601, 10.366, 22.043], [2.85, 3.999, 22.33], [9.849, 3.711, 20.237], [6.059, 10.396, 16.624], [9.454, 0.064, 16.213], [3.169, 4.328, 16.412], [6.35, 9.253, 22.328], [9.849, 9.256, 22.316], [6.179, 10.364, 18.707], [2.69, 5.138, 18.266], [6.43, 1.28, 20.153], [4.601, 6.586, 23.427], [2.844, 7.884, 23.797], [9.842, 2.635, 23.808], [8.096, 7.841, 21.838], [1.013, 7.657, 19.655], [0.757, 9.017, 18.121], [9.851, 5.446, 23.85], [4.599, 5.115, 22.037], [1.761, 1.26, 18.339], [9.85, 7.886, 23.787], [4.517, 7.457, 19.751], [4.597, 2.587, 21.847], [2.849, 9.252, 22.322], [2.737, 6.391, 19.962], [8.337, 3.718, 18.137], [7.234, 0.551, 14.366], [6.325, 9.028, 20.259], [8.064, 7.679, 19.768], [9.851, 0.191, 23.848], [6.35, 5.44, 23.851], [9.752, 9.007, 20.169], [4.781, 8.729, 18.194], [8.19, 2.45, 19.719], [2.845, 0.189, 23.851], [9.697, 6.488, 19.566], [8.1, 5.118, 22.035], [1.102, 7.84, 21.834], [6.347, 2.632, 23.801], [9.848, 4.003, 22.331], [6.427, 3.804, 20.191], [2.942, 3.523, 19.915], [7.988, 6.335, 17.366], [8.215, 6.216, 13.169], [3.142, 0.234, 15.973], [7.268, 3.976, 15.469], [7.907, 8.982, 18.197], [4.994, 4.348, 15.146], [6.062, 7.162, 13.386], [4.841, 0.126, 14.677], [7.215, 1.869, 16.155], [6.06, 6.18, 15.462], [3.327, 2.178, 16.896], [5.153, 3.242, 17.925], [5.309, 4.996, 12.989], [6.416, 6.545, 19.816], [6.445, 4.991, 18.277], [6.184, 8.092, 16.533], [9.519, 9.938, 12.765], [4.336, 0.871, 18.693], [7.918, 8.042, 14.992], [2.781, 9.855, 17.958]]}, "run_times": ["melt and quench of 2 cells with the learned potential PET-MAD, 64 runs (164 atoms): 2,638 to 8,267 s each on 4 vCPUs (AMD EPYC, Intel Xeon).", "r²SCAN relaxation, 128 runs (164 atoms): 107 to 719 s each on 16 vCPUs (AMD EPYC, Intel Xeon).", "HSE06 single point, 4 runs (164 atoms): 399 to 619 s each on 16 vCPUs (AMD EPYC, Intel Xeon)."]}